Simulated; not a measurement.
{"formula": "Na3Ca2BiO6", "space_group": "Fddd", "property": "dielectric response", "method": {"name": "r²SCAN perturbation theory, at 0 K", "program": "dft", "known_error": "In our tests of r²SCAN on salts of Pb or Bi, without spin–orbit coupling, the static permittivity was typically 17% from the measured one and up to 68% (12 crystals), and no electronic permittivity under 10 was compared with a measurement."}, "notes": ["The indices and the reflectance, at normal incidence, hold well below the gap and above the vibrations, and the polarisability is by Clausius and Mossotti's relation. A single permittivity is a mean over directions, and the single index and the reflectance follow from the mean electronic permittivity. The principal indices are listed lowest first, and the birefringence is their spread.", "Tensors have x along a and y in the plane of a and b, and a Born tensor is that of the atom at its site's listed position, with a row for each direction of the field. An element's sites are numbered in the structure's order.", "The listed frequencies are harmonic, at Γ and transverse, with each degenerate set given once. Stability away from Γ wasn't calculated.", "The remaining notes are on the crystal's structure and ground state.", "The gap in r²SCAN is typically 20 to 30% too narrow, by our tests."], "structure": {"origin_choice": 2, "cell": {"a": 6.695, "b": 9.595, "c": 19.934}, "sites": [["Na", "8a", 0.125, 0.125, 0.125], ["Na", "16g", 0.125, 0.125, 0.2881], ["Ca", "16g", 0.125, 0.125, 0.4555], ["Bi", "8b", 0.125, 0.125, 0.625], ["O", "16f", 0.125, 0.4027, 0.125], ["O", "32h", 0.0992, 0.3711, 0.7981]], "relaxed_in": "r²SCAN", "starting_structure": "a measured one from the Crystallography Open Database"}, "values": {"static_permittivity": 10.5, "electronic_permittivity": 3.52, "ionic_permittivity": 6.98, "refractive_index": 1.88, "principal_refractive_indices": [1.833, 1.879, 1.917], "birefringence": 0.084, "reflectance_below_the_gap": 0.093, "electronic_polarisability_Å3_per_formula_unit": 17.5, "static_permittivity_tensor": [[8.71, 0, 0], [0, 12.3, 0], [0, 0, 10.5]], "electronic_permittivity_tensor": [[3.36, 0, 0], [0, 3.53, 0], [0, 0, 3.68]], "born_charges_e": [{"site": "Na1", "mean": 1.12, "tensor": [[1.3, 0, 0], [0, 1.29, 0], [0, 0, 0.77]]}, {"site": "Na2", "mean": 1.11, "tensor": [[1.18, 0.21, 0], [0.21, 1.03, 0], [0, 0, 1.12]]}, {"site": "Ca", "mean": 2.27, "tensor": [[1.92, 0.63, 0], [0.66, 2.28, 0], [0, 0, 2.61]]}, {"site": "Bi", "mean": 3.95, "tensor": [[3.6, 0, 0], [0, 3.94, 0], [0, 0, 4.3]]}, {"site": "O1", "mean": -1.96, "tensor": [[-1.7, 0, -0.46], [0, -2.34, 0], [-0.42, 0, -1.83]]}, {"site": "O2", "mean": -1.98, "tensor": [[-1.92, 0.17, 0.36], [0.16, -1.79, -0.12], [0.28, -0.07, -2.22]]}], "infrared_active_frequencies_cm-1": [102, 136, 139, 144, 168, 187, 201, 223, 227, 232, 247, 255, 259, 265, 279, 291, 324, 330, 338, 345, 368, 398, 426, 443, 452, 455, 467], "permittivity_that_each_adds": [0.99, 0.13, 0.07, 0.02, 0.14, 0.02, 0.02, 0.15, 0.02, 0.07, 0.15, 0.31, 0.06, 0.6, 0.24, 0.25, 0.14, 1.14, 1.29, 0.16, 0.12, 0.6, 0.02, 0.04, 0.11, 0.12, 0.01], "other_optical_frequencies_cm-1": [82, 97, 104, 128, 145, 166, 172, 183, 185, 195, 200, 203, 222, 232, 240, 242, 247, 258, 261, 282, 285, 290, 304, 335, 336, 337, 349, 352, 371, 380, 400, 404, 409, 420, 427, 438, 459, 464, 481, 515, 535, 536], "highest_polar_longitudinal_frequency_cm-1": 561}, "ground_state": {"method": "r²SCAN", "program": "dft", "energy_above_hull_meV_per_atom": 0, "magnetic_order": "none"}, "notes_on_the_results": {"notes": ["Of the 6.98 that the ions add to the mean permittivity, 1.29 comes from the vibration at 338 cm⁻¹ (kinetic energy 81% O and 13% Ca), 1.14 from that at 330 cm⁻¹ (77% O and 13% Ca) and 0.99 from that at 102 cm⁻¹ (69% Na, 15% Ca and 12% Bi). The polar vibrations' mean frequency, weighted by what each adds and taken over inverse squares, is 203 cm⁻¹.", "The lowest optical vibration's kinetic energy is 71% Bi, 15% O and 11% Na, and the highest one's 86% O.", "The structure's symmetry forbids piezoelectricity."]}, "run_times": {"this_property": ["r²SCAN DFPT Γ-point phonons, permittivity and Born charges with their ground state (24 atoms, 48 k-points, further k-points of its own for the field's response): 5 s on one H100 GPU."]}}